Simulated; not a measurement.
{"formula": "MnPaSe3", "space_group": "Cmcm", "property": "effective masses", "method": {"name": "r²SCAN without spin–orbit coupling or phonons, as the bare bands' conductivity masses, averaged over each edge's carriers at 300 K", "program": "The DFT code and BoltzTraP2 26.3.1"}, "notes": ["A carrier's mass is the harmonic mean over directions.", "The distance to the next band is the least at one k-point, among the states within 0.1 eV of the edge.", "The moments are held in their order, which a real crystal may have lost at 300 K. Another order, even of nearly the same energy, can halve or double a heavy mass.", "In reality an actinide's 5f bands are much changed by spin–orbit coupling and by correlation, which are left out, so the figures for any edge that is made of them are only a rough guide.", "Coordinates of k are in the reciprocal axes of the conventional cell.", "The remaining notes are on the crystal's structure and ground state.", "Few compounds of Pa have been made, so a missing competing phase is likelier than usual.", "A partly filled 5f shell has several states in r²SCAN, and a calculation can end in one that is up to 0.1 eV per atom above the lowest, with another gap and another ranking of the magnetic orders.", "r²SCAN puts the filled 5f levels of protactinium too high and the empty ones too low, so the real gap may be much wider than r²SCAN's.", "The ground state's two gaps alone don't show whether spin–orbit coupling has inverted the bands.", "With spin–orbit coupling a gap in r²SCAN is usually too narrow, unless the bands are inverted, so it needn't be nearer the real one than the gap without.", "r²SCAN can choose the wrong magnetic order, or give one to a crystal that really has none."], "caution": "Some of these results are doubtful; see the notes after them.", "values": {"electron_mass_mₑ": 9.9, "electron_masses_by_direction_mₑ": {"along c": 4.8, "along a": 14, "along b": 47}, "electron_density_of_states_mass_mₑ": 12, "effective_density_of_conduction_states_at_300_K_per_cm3": 1e+21, "conduction_bottom_at": "near k = (0.4, 1, 0)", "distance_to_the_next_conduction_band_of_its_spin_eV": 0.03, "hole_mass_mₑ": 1.9, "hole_masses_by_direction_mₑ": {"along a": 0.93, "along b": 2.2, "along c": 11}, "hole_density_of_states_mass_mₑ": 2.2, "effective_density_of_valence_states_at_300_K_per_cm3": 8.1e+19, "valence_top_at": "zone-boundary point k = (0, 0, 0.5)", "distance_to_the_next_valence_band_of_its_spin_eV": 0.72}, "structure": {"cell": {"a": 3.906, "b": 12.758, "c": 9.297}, "sites": [["Mn", "4a", 0, 0, 0], ["Pa", "4c", 0, 0.2496, 0.25], ["Se", "4c", 0, 0.9156, 0.25], ["Se", "8f", 0, 0.3558, 0.5594]], "relaxed_in": "r²SCAN", "starting_structure": "a calculated one, made by putting other elements into a structure from the Materials Project or the Crystallography Open Database and relaxing it with the learned potential PET-OMat"}, "ground_state": {"method": "r²SCAN", "program": "dft", "energy_above_hull_meV_per_atom": 0, "magnetic_order": "antiferromagnetic"}, "notes_on_the_results": {"notes": ["Spin–orbit coupling, which is left out, takes much of r²SCAN's gap, so the real masses may be far from these, and even several times lighter.", "HSE06 puts the conduction bottom at zone-boundary point k = (0, 1, 0.5), so the electrons' masses may differ from these.", "HSE06 puts the valence top at Γ, so the holes' masses may differ from these.", "The gap of these bands, 0.22 eV, is well under HSE06's, 1.05, so their edges may be other states than the real ones, or have other shapes.", "The real crystal may be a metal, without these band edges.", "The remaining notes are on the crystal's structure and ground state.", "The ground state's moments on protactinium are the spins alone, without the orbital moments that spin–orbit coupling brings. The real moments on protactinium, and their order, may be quite different, or they may vanish.", "In its magnetic order, a distortion shifts atoms by up to 0.01 Å, which is averaged out in the structure that is given."], "on_the_method": {"known_error": "We have no test on magnets or on bands as narrow as its electrons', whose masses depend strongly on the functional, and whose real carriers often hop as small polarons."}}, "run_times": {"this_property": ["r²SCAN single point with band energies, 6 runs (10 atoms, 160 k-points, spin-polarised): from 22 s (bands at 1 k-point) to 56 s (bands at 320 k-points) on 16 vCPUs (AMD EPYC), summing to 4.2 min.", "BoltzTraP2, band interpolation and Boltzmann transport (10 atoms, 10 bands, 468 irreducible k-points): 8 s on 4 vCPUs (Intel Xeon).", "Together these used 68 vCPU-minutes."]}}